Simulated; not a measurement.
{"formula": "CdSe", "space_group": "P6_3mc", "property": "the optical frequencies, with the atoms that move in each", "method": {"name": "lattice dynamics at Γ, starting from the crystal as relaxed in rVV10", "program": "VASP 6.6.1", "run_in": "rVV10", "as_run": ["VASP calculated the vibrations at Γ from displacements in rVV10, for the relaxed crystal."], "in_general": "The harmonic frequencies at the zone centre of the primitive cell are calculated in the ground state's own method and magnetic order, for a metal or an insulator. They leave out the longitudinal shift, anharmonicity and the rest of the zone, so they can't show that a crystal is stable. Against 15 or more crystals' measurements, r²SCAN's and HSE06's highest frequency was typically 2 or 3% off, more if soft. Our DFT code gives the force constants, or VASP the forces on displaced atoms, from which our own scripts take them. The scripts impose the crystal's symmetry and the acoustic sum rule, and find the modes."}, "notes": ["VASP calculated the vibrations at Γ from displacements in rVV10, for the relaxed crystal."], "values": {"lowest_optical_vibration_at_Γ_in_cm⁻¹": 30, "highest_vibration_at_Γ_without_the_longitudinal_shift_in_cm⁻¹": 176}, "structure": {"cell": {"a": 4.393, "c": 7.186}, "sites": [["Cd", "2b", "1/3", "2/3", 0], ["Se", "2b", "1/3", "2/3", 0.375]], "relaxed_in": "rVV10", "starting_structure": "a measured one from the Crystallography Open Database"}, "notes_on_the_results": {"notes": ["Optical vibrations at Γ in cm⁻¹, each with the element that has the largest share of its kinetic energy: 30 (×2, 65% Cd), 116 (85% Cd), 156 (59% Se), 160 (×2, 59% Se), 162 (×2, 65% Se), 176 (85% Se). In a polar crystal these are the transverse frequencies.", "Each element's frequency in cm⁻¹, if one of its atoms moved in every primitive cell, all in step, with the other atoms held, as a root mean square over sites and directions: Cd 106 and Se 134. The root mean square of all the frequencies at Γ, with the three acoustic ones as zero, is 120 cm⁻¹."]}, "run_times": {"this_calculation": ["VASP, rVV10 forces in one displaced cell for Γ phonons, 8 runs (4 atoms): from 74 s (486 k-points) to 5.2 min (1,764 k-points) on 16 vCPUs, summing to 21 min."]}}